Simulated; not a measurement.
{"formula": "RbK2MnCl6", "space_group": "P2_1/c", "property": "magnetic ground state among collinear orders", "method": {"name": "r²SCAN+U+rVV10 (U = 1.7 eV on Mn)", "program": "dft", "known_error": "On oxides and halides with a U in our tests, it told rightly whether a magnet has a net moment or is an antiferromagnet in 158 of 184, missed measured ordered moments by 0.3 μB on average, and gave an order to 10 of 11 that really have none. Its competing phases and elements may have used any of our builds. Put on one zero, their energies agreed within 0.13 meV per atom in nine of ten, but about one magnetic run in fifty ended in another state."}, "notes": ["The moments are spins alone, and a site's is that within a sphere whose radius is about 0.4 of its atom's shortest bond.", "A label such as Cl1 counts that element's sites, in the structure's order.", "In our tests on five chlorides and bromides, the gap in r²SCAN with a U was up to 1.5 eV too narrow."], "caution": "Some of these results are doubtful; see the notes after them.", "structure": {"cell": {"a": 7.109, "b": 7.957, "c": 11.936, "beta": 122.35}, "sites": [["Rb", "2a", 0, 0, 0], ["K", "4e", 0.2052, 0.0799, 0.7422], ["Mn", "2d", 0.5, 0, 0.5], ["Cl", "4e", 0.1909, 0.1552, 0.4608], ["Cl", "4e", 0.256, 0.7317, 0.4077], ["Cl", "4e", 0.4241, 0.0686, 0.2913]], "relaxed_in": "r²SCAN+U+rVV10 (U = 1.7 eV on Mn)", "starting_structure": "a calculated one from the Alexandria database"}, "values": {"magnetic_order": "ferromagnetic", "kind_of_order_is_decided_in_this_method": false, "net_moment_μB_per_formula_unit": 4.0, "magnetisation_T": 0.16, "site_moments_μB": {"Mn": 3.78, "Cl1": -0.04, "Cl2": 0.05, "Cl3": -0.05}, "list_of_orders": [{"order": "spins opposed in all of the Mn–Mn pairs at 7.11 Å and none at 7.17 Å", "energy_meV_per_magnetic_atom": -0.2}, {"order": "parallel spins", "energy_meV_per_magnetic_atom": 0}, {"order": "spins opposed in all of the Mn–Mn pairs at 7.11 Å and half at 7.17 Å", "energy_meV_per_magnetic_atom": 0.1}, {"order": "spins opposed in none of the Mn–Mn pairs at 7.11 Å and half at 7.17 Å", "energy_meV_per_magnetic_atom": 0.2}]}, "ground_state": {"method": "r²SCAN+U+rVV10", "program": "dft", "energy_above_hull_meV_per_atom": 53}, "notes_on_the_results": {"notes": ["By their coarse meshes of k-points, the list's energies can be several meV off.", "The magnetic order is undecided, since the lowest states are too close to rank with confidence. One of them has opposed spins and no net moment, and the values are for another. The spins lie 7.1 Å or more apart and hardly couple, so they would be paramagnetic at all but the lowest temperatures.", "No state is clearly lower than this one, of those found from six collinear starts. The list's distances and energies, per Mn, are from rougher runs with fewer k-points, on the structure relaxed from parallel spins. With the full k-points, and relaxed only where that promised a gain, the best other state lies 0.2 meV per Mn lower. That is so slight that parallel spins are shown by convention. The gap depends on the order: in r²SCAN+U+rVV10 and on the same k-points, another state, with opposed spins and no net moment, has a gap that is 0.10 eV wider. The list leaves out further states, from +0.3 up.", "The electrons with a U may settle in several states, and this is the lowest that a search found in this cell."]}}